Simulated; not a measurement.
{"case": "S in place of Si at the interface of SiO₂ on Si(110), graded model", "method": "The results below are calculated by density functional theory, and not measured. Each follows the name of its functional. The learned potential PET-MAD relaxed 290 starting structures. From its lowest, undistorted sites and displacements of the best, r²SCAN in our DFT code (PAW, 500 eV, Gaussian smearing of 0.1 eV) relaxed 45 to 0.02 eV/Å on a shifted 3×3 k-mesh, and gave the listed sites' values on 6×5. The slab has a dipole correction. Its two ends are held, at the distance that PET-MAD's relaxation or else the clean cell gave, unless r²SCAN's stress across it was over 0.3 GPa and so reset that. HSE06, also in our DFT code, ran on the whole cell at r²SCAN's structures. Its value is its difference from r²SCAN on 3×3, added to r²SCAN's. Taking that on 2×2 instead moves the energies and shifts that are given by up to 0.01 eV. For the lower density, each region's lowest site, and any undistorted rival of a distorted one, were relaxed again by r²SCAN in a wider cell, with spin where they had it and values on 3×3. So were other listed sites of the main sites' sort, lowest first, for as long as the small cell put one over 0.1 eV under the wider cell's lowest so far, but for any that our test marks as bonding across the cell. The meshes leave a change of under about 0.03 eV between the densities unresolved. A site has spin only where a moment is given. Nothing has spin–orbit coupling.", "check_against_measurements": "This method failed its check against measurements: at Si/SiO₂, r²SCAN missed six segregation energies from silicon's interior by 0.46 eV (root mean square), binding all five donors and acceptors 0.4 to 0.5 eV too weakly, and HSE06 did no better. Four energies that involve the oxide's interior put the dopant 2.5 to 4.6 eV too high there, and five potential steps missed measured changes in the band offset, mostly at unknown densities of dopant, by 1.06 eV, against 0.64 eV for guessing no change. No measurement tested the offsets themselves, which site is lowest, or any interface but SiO₂ on Si and on SiC.", "numerical_checks": "In 13 cases at insulators, r²SCAN single points in VASP came within 0.06 eV of our DFT code's for one segregation energy each and any shift, and a finer k-mesh moved those by up to 0.03 eV. A longer search found no lower site for that energy, but for a form of Se in Si that only a dense sheet can take.", "limits": "This is one ordered interface at 0 K, with one dopant atom in each cell. It has no steps, dislocations, vacancies, clusters or second phases, which can dominate a real sample, and nothing tests whether so much of the dopant would dissolve.", "interface": "Calculated figures here are r²SCAN's, unless another method is named. The slab has 30 Å of Si(110), at r²SCAN's lattice constant (a = 5.444 Å), under 16 Å of SiO₂. The oxide is one small network of SiO₄ tetrahedra, of about 2.3 g/cm³ on average, which stands in for the glass but repeats with the cell. The middle of its widest cage is about 2.9 Å from the nearest atom. No bond dangles, and hydrogen closes both outer faces. The cell has six Si atoms that bond both to O and to the semiconductor, with which they are counted. They lie over 1.9 Å of height, and of them four have one O neighbour and two have three O neighbours. Three O atoms each bridge two of them. It is from 176 networks that were annealed by switching bonds under a model of springs. Of the denser ones with this bonding, the learned potential PET-MAD picked and annealed four of low energy, and r²SCAN's energies chose among those. A real interface has many local structures, and this is only one. It was relaxed in r²SCAN with its top free, and its outer atoms at both ends are held from then on. Two dozen coolings of 3 ps with PET-MAD, which began at 700 to 1900 K, all returned to it.", "definitions": "The segregation energy is that of the cell with S on the lowest site found at the interface, less that with it on the lowest found in one side's interior, both in place of Si. It is negative where the dopant prefers the interface, which reaches from about 4.1 Å under the boundary to 3.4 Å over it. The boundary is the height at which Si, below, meets SiO₂. The energies in sites count from that lowest site at the interface. Every cell is neutral and has one dopant, so in an interior too the dopants form a sheet. Its carriers can pass to the other side, 1 to 2 nm away, so that reference isn't a bulk crystal's at a set Fermi level. The shift, or potential step, is the rise that the dopant gives to the bands of SiO₂ against those of Si, from the electrostatic potential at each side's deep atoms. S was also tried in place of O or as an interstitial, with DFT only where the potential put that near the lowest. Sites that replace different atoms are compared at the chemical potentials that the crystals Si and SiO₂ set, which is the oxygen-poor limit, with silica or germania in the quartz form.", "warnings": ["Some of these results are doubtful; see the notes after them."], "dopant_density_in_1e14_per_cm2": 1.59, "segregation_energy_eV": {"from the interior of Si": {"r2SCAN": null, "HSE06": null}, "from the interior of SiO₂": {"r2SCAN": null, "HSE06": null}}, "potential_step_eV": {"r2SCAN": null, "HSE06": null}, "lowest_site_at_the_interface": {"relaxed_in": "r2SCAN", "place": "the first atomic layer of Si", "sort": "in place of Si", "height_over_the_boundary_A": -1.6, "neighbours": "2 Si at 2.18 to 2.19 Å", "replaces_atom": 6, "moved_off_that_site_A": 0.6, "an_atom_beside_it_bonds_to_one_beside_its_copy_in_the_next_cell": true, "largest_move_of_another_atom_A": 1.1}, "partition_energy_eV": {"inside SiO₂ less inside Si": {"r2SCAN": null, "HSE06": null}}, "at_a_lower_density_in_r2SCAN": {"dopant_density_in_1e14_per_cm2": 0.8, "segregation_energy_eV": {"from the interior of Si": -1.15, "from the interior of SiO₂": null}, "potential_step_eV": -0.18, "neighbours_at_the_interface": "3 Si at 2.25 to 2.29 Å"}, "over_all_sorts_of_site_in_r2SCAN": {"lowest_sort": {"at the interface": "in place of O", "inside Si": "as an interstitial"}, "segregation_energy_eV": {"from the interior of Si": -3.16}, "potential_step_eV": 0.06}, "sites": [{"relaxed_in": "r2SCAN", "place": "the interior of Si", "sort": "in place of Si", "height_over_the_boundary_A": -16.7, "neighbours": "4 Si at 2.43 to 2.47 Å", "replaces_atom": 50, "counts_as_the_interface": false, "energy_eV": {"r2SCAN": 1.27, "HSE06": 1.49}}, {"relaxed_in": "r2SCAN", "place": "the interior of Si", "sort": "as an interstitial", "height_over_the_boundary_A": -15.8, "neighbours": "2 Si at 2.10 to 2.11 Å", "largest_move_of_another_atom_A": 0.6, "counts_as_the_interface": false, "energy_eV": {"r2SCAN": 1.15}}, {"relaxed_in": "r2SCAN", "place": "the fifth atomic layer of Si", "sort": "in place of Si", "height_over_the_boundary_A": -9.0, "neighbours": "4 Si at 2.37 to 2.50 Å", "replaces_atom": 26, "counts_as_the_interface": false, "energy_eV": {"r2SCAN": 1.28}, "raises_the_upper_ends_levels_against_the_lowers_by_eV": {"r2SCAN": -0.2}}, {"relaxed_in": "r2SCAN", "place": "the second atomic layer of Si", "sort": "in place of Si", "height_over_the_boundary_A": -3.6, "neighbours": "2 Si at 2.19 Å", "replaces_atom": 7, "moved_off_that_site_A": 0.5, "an_atom_beside_it_bonds_to_one_beside_its_copy_in_the_next_cell": true, "largest_move_of_another_atom_A": 0.9, "counts_as_the_interface": true, "energy_eV": {"r2SCAN": 0.69}, "potential_step_eV": {"r2SCAN": null}}, {"relaxed_in": "r2SCAN", "place": "the second atomic layer of Si", "sort": "in place of Si", "height_over_the_boundary_A": -3.3, "neighbours": "3 Si at 2.25 to 2.41 Å", "replaces_atom": 9, "moment_muB": {"r2SCAN": 0.4}, "counts_as_the_interface": true, "energy_eV": {"r2SCAN": 1.02}, "potential_step_eV": {"r2SCAN": -0.36}}, {"relaxed_in": "r2SCAN", "place": "the first atomic layer of Si", "sort": "in place of Si", "height_over_the_boundary_A": -1.9, "neighbours": "3 Si at 2.25 to 2.32 Å", "replaces_atom": 6, "moved_off_that_site_A": 1.0, "largest_move_of_another_atom_A": 1.0, "counts_as_the_interface": true, "energy_eV": {"r2SCAN": 0.04, "HSE06": 0.04}, "potential_step_eV": {"r2SCAN": -0.39, "HSE06": -0.42}}, {"relaxed_in": "r2SCAN", "place": "the first atomic layer of Si", "sort": "in place of Si", "height_over_the_boundary_A": -1.6, "neighbours": "2 Si at 2.18 to 2.19 Å", "replaces_atom": 6, "moved_off_that_site_A": 0.6, "an_atom_beside_it_bonds_to_one_beside_its_copy_in_the_next_cell": true, "largest_move_of_another_atom_A": 1.1, "counts_as_the_interface": true, "energy_eV": {"r2SCAN": 0.0, "HSE06": 0.0}, "potential_step_eV": {"r2SCAN": null, "HSE06": null}}, {"relaxed_in": "r2SCAN", "place": "the first atomic layer of Si", "sort": "in place of Si", "height_over_the_boundary_A": -1.5, "neighbours": "3 Si at 2.21 to 2.37 Å", "replaces_atom": 6, "moved_off_that_site_A": 0.6, "largest_move_of_another_atom_A": 1.2, "counts_as_the_interface": true, "energy_eV": {"r2SCAN": 0.07}, "potential_step_eV": {"r2SCAN": -0.07}}, {"relaxed_in": "r2SCAN", "place": "the interface", "sort": "in place of Si", "height_over_the_boundary_A": 0.0, "neighbours": "2 Si at 2.18 to 2.20 Å", "replaces_atom": 115, "moved_off_that_site_A": 1.6, "largest_move_of_another_atom_A": 1.1, "counts_as_the_interface": true, "energy_eV": {"r2SCAN": 0.32}, "potential_step_eV": {"r2SCAN": 0.29}}, {"relaxed_in": "r2SCAN", "place": "the interface", "sort": "in place of O", "height_over_the_boundary_A": 0.5, "neighbours": "2 Si at 2.15 Å", "replaces_atom": 159, "moved_off_that_site_A": 0.6, "counts_as_the_interface": true, "energy_eV": {"r2SCAN": -2.01, "HSE06": -1.95}, "potential_step_eV": {"r2SCAN": 0.06, "HSE06": 0.06}}, {"relaxed_in": "r2SCAN", "place": "the interior of SiO₂", "sort": "in place of Si", "height_over_the_boundary_A": 7.7, "neighbours": "3 O at 1.57 to 1.68 Å", "replaces_atom": 119, "largest_move_of_another_atom_A": 0.9, "counts_as_the_interface": false, "energy_eV": {"r2SCAN": 8.05, "HSE06": 7.99}, "raises_the_upper_ends_levels_against_the_lowers_by_eV": {"r2SCAN": 0.26}}, {"relaxed_in": "r2SCAN", "place": "the interior of SiO₂", "sort": "in place of O", "height_over_the_boundary_A": 8.1, "neighbours": "2 Si at 2.11 to 2.12 Å", "replaces_atom": 155, "moved_off_that_site_A": 0.7, "counts_as_the_interface": false, "energy_eV": {"r2SCAN": -1.34}}], "change_in_an_electrons_potential_energy": {"about": "In r²SCAN, with the dopant on that lowest site: the median over the other atoms in slices of 4 Å, against the deep atoms of Si.", "height_over_the_boundary_A": [-29, -25, -21, -18, -14, -10, -6, -2, 2, 6, 10, 14], "eV": [0.0, 0.0, 0.0, 0.0, 0.0, 0.0, 0.0, 0.04, -0.05, -0.03, -0.02, -0.01]}, "why_null": ["For r²SCAN's segregation energy from Si, HSE06's segregation energy from Si, r²SCAN's shift, HSE06's shift and a shift in sites: a site's form may exist only in a dense sheet, and no wider cell bore it out.", "For r²SCAN's segregation energy from SiO₂, HSE06's segregation energy from SiO₂, r²SCAN's partition energy, HSE06's partition energy and the lower density's energy from SiO₂: such values for the interior of SiO₂ missed measurements by 2.5 eV or more, so the calculated energies in the oxide are given only in sites."], "structures": {"about": "Cartesian positions in Å, both relaxed in r²SCAN. The doped one has the lowest site at the interface, and began from PET-MAD's relaxed structure. Atoms count from 1.", "cell": [[6.668, 0.0, 0.0], [0.0, 9.4299, 0.0], [0.0, 0.0, 60.9979]], "boundary_z": 37.82, "held_atoms": [91, 92, 93, 94, 95, 96, 97, 98, 99, 100, 101, 102, 118, 120, 124, 126, 127, 128, 129, 130, 133, 145, 156, 165], "clean": ["Si 0.567 1.468 48.106", "Si 3.583 3.421 53.250", "Si 2.363 8.650 47.657", "Si 4.360 9.141 45.310", "Si 5.279 6.269 39.639", "Si 2.171 5.567 36.552", "Si 3.274 2.391 34.633", "Si 5.557 3.110 34.696", "Si 3.353 0.015 34.574", "Si 1.094 6.248 34.591", "Si 5.528 5.514 34.767", "Si 1.155 8.598 34.629", "Si 2.209 3.135 32.686", "Si 4.441 6.265 32.781", "Si 4.466 8.627 32.688", "Si 2.220 5.480 32.687", "Si 0.011 0.001 32.736", "Si 6.649 2.363 32.731", "Si 5.549 5.493 30.831", "Si 5.548 3.136 30.798", "Si 1.115 8.644 30.801", "Si 1.103 6.286 30.785", "Si 3.342 9.411 30.773", "Si 3.331 2.338 30.779", "Si 4.442 6.275 28.891", "Si 4.449 8.631 28.855", "Si 0.001 9.424 28.873", "Si 2.218 3.134 28.862", "Si 2.218 5.494 28.866", "Si 6.663 2.351 28.872", "Si 3.331 2.349 26.940", "Si 5.553 3.135 26.946", "Si 3.334 9.421 26.936", "Si 1.108 6.279 26.943", "Si 5.553 5.492 26.959", "Si 1.111 8.637 26.946", "Si 2.220 3.136 25.016", "Si 4.443 6.279 25.029", "Si 4.444 8.636 25.014", "Si 2.220 5.494 25.019", "Si 6.666 9.423 25.021", "Si 6.665 2.350 25.020", "Si 5.554 5.494 23.101", "Si 5.554 3.136 23.095", "Si 1.110 8.638 23.095", "Si 1.109 6.280 23.094", "Si 3.332 9.423 23.091", "Si 3.332 2.350 23.093", "Si 4.443 6.280 21.173", "Si 4.444 8.638 21.168", "Si 6.666 9.424 21.170", "Si 2.221 3.137 21.169", "Si 2.220 5.495 21.170", "Si 6.666 2.352 21.170", "Si 3.332 2.352 19.244", "Si 5.555 3.138 19.245", "Si 3.332 9.424 19.244", "Si 1.109 6.282 19.245", "Si 5.555 5.495 19.247", "Si 1.110 8.639 19.245", "Si 2.221 3.139 17.319", "Si 4.444 6.282 17.321", "Si 4.444 8.639 17.319", "Si 2.221 5.496 17.320", "Si 6.666 9.426 17.320", "Si 6.666 2.353 17.320", "Si 5.555 5.497 15.396", "Si 5.555 3.140 15.395", "Si 1.110 8.640 15.395", "Si 1.110 6.283 15.395", "Si 3.333 9.426 15.395", "Si 3.333 2.354 15.395", "Si 4.444 6.284 13.471", "Si 4.444 8.641 13.470", "Si 6.667 9.427 13.471", "Si 2.222 3.140 13.470", "Si 2.222 5.498 13.471", "Si 6.667 2.355 13.471", "Si 3.334 2.355 11.547", "Si 5.555 3.142 11.547", "Si 3.333 9.428 11.547", "Si 1.110 6.285 11.547", "Si 5.556 5.499 11.547", "Si 1.111 8.642 11.547", "Si 2.221 3.143 9.626", "Si 4.444 6.286 9.626", "Si 4.446 8.642 9.626", "Si 2.223 5.499 9.626", "Si 6.666 9.430 9.626", "Si 0.001 2.356 9.626", "Si 5.557 5.501 7.713", "Si 5.557 3.143 7.713", "Si 1.111 8.644 7.713", "Si 1.111 6.287 7.713", "Si 3.334 0.000 7.713", "Si 3.334 2.357 7.713", "H 4.857 5.996 6.500", "H 6.257 2.648 6.500", "H 0.411 9.139 6.500", "H 1.811 5.792 6.500", "H 4.034 8.935 6.500", "H 2.634 2.852 6.500", "Si 6.418 1.852 45.154", "Si 0.259 4.402 48.715", "Si 2.346 7.737 43.420", "Si 0.923 7.784 38.429", "Si 4.346 6.399 36.691", "Si 4.501 8.812 36.525", "Si 3.590 4.908 43.981", "Si 5.688 4.008 41.790", "Si 1.596 2.778 43.025", "Si 2.206 3.159 36.647", "Si 0.143 9.240 36.651", "Si 5.937 0.711 50.585", "Si 6.625 2.201 36.651", "Si 3.734 1.757 40.960", "Si 3.093 8.274 40.574", "Si 1.174 1.818 52.686", "Si 0.315 7.496 45.558", "Si 0.372 7.428 51.647", "Si 2.491 6.385 49.655", "Si 5.752 4.823 45.959", "Si 5.042 5.104 50.980", "Si 3.822 0.589 52.675", "Si 3.871 2.070 37.960", "H 0.418 1.732 53.941", "H 3.541 4.177 54.505", "H 4.339 8.832 53.365", "H 0.593 7.793 53.045", "O 2.201 0.548 52.576", "O 5.015 1.116 44.850", "O 0.981 3.002 48.362", "O 2.069 3.185 52.666", "O 5.935 1.126 49.021", "O 5.844 4.786 47.569", "O 6.095 4.271 50.087", "O 3.858 0.455 37.638", "O 2.616 3.622 43.957", "O 5.730 4.968 40.485", "O 2.706 6.184 43.600", "O 0.297 1.226 46.535", "O 1.432 5.500 48.815", "O 6.576 8.674 50.731", "O 1.759 0.462 48.503", "O 5.826 6.357 51.617", "O 5.037 2.548 41.501", "O 6.431 7.404 39.507", "O 0.169 1.768 51.427", "O 3.801 5.553 50.061", "O 0.154 5.900 45.423", "O 2.452 1.995 41.908", "O 3.427 9.274 46.617", "O 2.141 8.436 39.276", "O 6.182 3.418 45.329", "O 4.240 5.125 45.458", "O 4.500 4.187 52.180", "O 5.511 8.101 45.724", "O 1.756 6.862 51.020", "O 5.438 2.569 37.777", "O 0.974 8.060 44.201", "O 3.535 8.634 44.030", "O 4.030 6.973 40.387", "O 2.147 8.062 41.863", "O 1.219 7.853 46.839", "O 4.214 1.937 53.514", "O 4.800 4.745 42.921", "O 0.532 3.767 42.305", "O 4.002 0.166 40.816", "O 3.408 2.334 39.487", "O 2.989 7.616 48.728", "O 1.357 6.344 37.779", "O 4.891 5.794 38.137", "O 4.431 0.701 51.171", "O 0.819 1.691 43.951"], "doped": ["Si 0.525 1.473 48.089", "Si 3.583 3.421 53.251", "Si 2.285 8.637 47.645", "Si 4.274 9.139 45.272", "Si 5.140 6.382 39.811", "S 2.553 5.376 36.252", "Si 3.369 2.325 34.569", "Si 5.616 3.144 34.665", "Si 3.468 -0.027 34.596", "Si 1.271 6.173 34.660", "Si 5.676 5.513 34.831", "Si 1.280 8.569 34.753", "Si 2.312 3.143 32.667", "Si 4.591 6.270 32.836", "Si 4.596 8.615 32.714", "Si 2.362 5.496 32.709", "Si 0.149 -0.036 32.812", "Si 6.764 2.341 32.753", "Si 5.679 5.476 30.882", "Si 5.657 3.116 30.822", "Si 1.229 8.638 30.845", "Si 1.229 6.283 30.811", "Si 3.457 9.407 30.806", "Si 3.436 2.333 30.777", "Si 4.558 6.264 28.937", "Si 4.555 8.622 28.887", "Si 0.107 9.418 28.913", "Si 2.319 3.130 28.870", "Si 2.330 5.489 28.889", "Si 6.765 2.344 28.891", "Si 3.426 2.342 26.953", "Si 5.648 3.130 26.969", "Si 3.432 9.412 26.968", "Si 1.209 6.275 26.971", "Si 5.653 5.487 26.993", "Si 1.207 8.632 26.979", "Si 2.307 3.130 25.036", "Si 4.533 6.273 25.062", "Si 4.532 8.630 25.042", "Si 2.309 5.489 25.043", "Si 6.755 9.418 25.054", "Si 6.752 2.346 25.042", "Si 5.633 5.490 23.128", "Si 5.632 3.132 23.120", "Si 1.187 8.634 23.123", "Si 1.189 6.276 23.122", "Si 3.411 9.418 23.120", "Si 3.409 2.346 23.111", "Si 4.513 6.276 21.202", "Si 4.512 8.634 21.192", "Si 6.735 9.420 21.199", "Si 2.289 3.134 21.191", "Si 2.289 5.492 21.193", "Si 6.734 2.348 21.192", "Si 3.391 2.349 19.264", "Si 5.614 3.135 19.270", "Si 3.392 9.421 19.270", "Si 1.169 6.279 19.271", "Si 5.614 5.493 19.271", "Si 1.168 8.636 19.269", "Si 2.270 3.137 17.343", "Si 4.493 6.280 17.347", "Si 4.493 8.637 17.341", "Si 2.270 5.494 17.342", "Si 6.716 9.423 17.346", "Si 6.715 2.351 17.341", "Si 5.594 5.496 15.418", "Si 5.595 3.138 15.419", "Si 1.149 8.639 15.417", "Si 1.150 6.282 15.419", "Si 3.372 9.425 15.419", "Si 3.372 2.352 15.415", "Si 4.474 6.283 13.495", "Si 4.473 8.641 13.491", "Si 6.697 9.426 13.494", "Si 2.252 3.140 13.493", "Si 2.251 5.497 13.491", "Si 6.696 2.354 13.490", "Si 3.353 2.355 11.566", "Si 5.575 3.141 11.569", "Si 3.353 9.428 11.569", "Si 1.130 6.285 11.570", "Si 5.576 5.498 11.567", "Si 1.131 8.642 11.567", "Si 2.231 3.144 9.648", "Si 4.454 6.287 9.649", "Si 4.455 8.643 9.644", "Si 2.233 5.500 9.644", "Si 6.676 9.430 9.649", "Si 0.010 2.357 9.644", "Si 5.557 5.501 7.732", "Si 5.557 3.143 7.732", "Si 1.111 8.644 7.732", "Si 1.111 6.287 7.732", "Si 3.334 0.000 7.732", "Si 3.334 2.357 7.732", "H 4.857 5.996 6.520", "H 6.257 2.648 6.520", "H 0.411 9.139 6.520", "H 1.811 5.792 6.520", "H 4.034 8.935 6.520", "H 2.634 2.852 6.520", "Si 6.343 1.855 45.151", "Si 0.229 4.411 48.698", "Si 2.245 7.774 43.414", "Si 0.593 8.015 38.490", "Si 5.303 6.631 36.945", "Si 4.641 8.959 36.562", "Si 3.481 4.935 44.003", "Si 5.587 4.024 41.814", "Si 1.504 2.815 43.034", "Si 2.300 3.224 36.483", "Si 0.241 9.526 36.677", "Si 5.934 0.712 50.587", "Si 6.680 2.414 36.630", "Si 3.621 1.823 40.904", "Si 2.906 8.268 40.585", "Si 1.174 1.818 52.686", "Si 0.226 7.503 45.582", "Si 0.372 7.428 51.647", "Si 2.476 6.383 49.646", "Si 5.673 4.835 45.957", "Si 5.034 5.109 50.978", "Si 3.822 0.589 52.675", "Si 3.923 2.227 37.931", "H 0.418 1.732 53.941", "H 3.541 4.177 54.505", "H 4.339 8.833 53.365", "H 0.593 7.793 53.045", "O 2.201 0.548 52.576", "O 4.939 1.120 44.847", "O 0.936 3.010 48.324", "O 2.069 3.185 52.666", "O 5.908 1.130 49.024", "O 5.805 4.816 47.566", "O 6.077 4.272 50.077", "O 3.914 0.603 37.636", "O 2.496 3.656 43.997", "O 5.668 5.055 40.566", "O 2.617 6.219 43.587", "O 0.233 1.220 46.523", "O 1.418 5.489 48.813", "O 6.576 8.676 50.732", "O 1.722 0.471 48.487", "O 5.826 6.357 51.617", "O 4.955 2.561 41.469", "O 6.217 7.615 39.699", "O 0.169 1.768 51.426", "O 3.795 5.567 50.058", "O 0.069 5.909 45.398", "O 2.361 2.099 41.871", "O 3.301 9.243 46.551", "O 2.040 8.169 39.210", "O 6.090 3.419 45.341", "O 4.153 5.148 45.473", "O 4.500 4.187 52.180", "O 5.414 8.099 45.713", "O 1.752 6.861 51.015", "O 5.487 2.751 37.774", "O 0.920 8.106 44.263", "O 3.479 8.657 43.960", "O 3.895 6.994 40.631", "O 1.942 8.142 41.875", "O 1.095 7.835 46.895", "O 4.214 1.937 53.514", "O 4.681 4.722 42.948", "O 0.423 3.795 42.341", "O 3.755 0.219 40.707", "O 3.377 2.469 39.438", "O 2.950 7.617 48.705", "O 0.252 6.800 37.422", "O 4.679 5.943 38.309", "O 4.429 0.699 51.172", "O 0.741 1.702 43.941"]}, "notes_on_the_results": {"warnings": ["At the interface r²SCAN puts S 2.01 eV lower in place of O, so the main values aren't those of its lowest site.", "At the interface, the listed site with S in place of Si and an r²SCAN energy of +0.04 eV is lower in energy than the main one in the wider cell, and the lower density's values take it. In r²SCAN the main site lies 1.1 eV higher there than in the small cell, so its low energy may be only the dense sheet's. Another site, which wasn't tried there, nearly ties with the one that is taken and has a very different shift, so the lower density's shift hangs on that choice.", "Inside SiO₂, the lowest site has broken bonds only at the higher density.", "On one or more of the main sites, an atom beside S bonds to one beside its copy in the next cell. A lone dopant may not be able to take that form, so any values at the lower density are the better guide.", "Inside Si, r²SCAN puts S 0.12 eV lower as an interstitial, so the main value from there isn't counted from its lowest site."]}, "run_times": ["r²SCAN relaxation in our DFT code, 66 runs (174 to 348 atoms): 93 to 1,417 s each on 16 vCPUs (AMD EPYC, Intel Xeon).", "search of the dopant's sites with the learned potential PET-MAD (174 atoms): 1,018 s on 16 vCPUs (AMD EPYC).", "r²SCAN single point in our DFT code, 34 runs (2 to 348 atoms): 4 to 455 s each on 16 vCPUs (AMD EPYC, Intel Xeon).", "r²SCAN single point in our DFT code (174 atoms): 376 s on 32 vCPUs (AMD EPYC).", "HSE06 single point in our DFT code, 6 runs (174 atoms): 155 to 183 s each on 32 vCPUs (AMD EPYC).", "HSE06 single point in our DFT code, 8 runs (2 to 174 atoms): 7 to 169 s each on 16 vCPUs (AMD EPYC).", "r²SCAN relaxation in our DFT code (348 atoms): 1,334 s on 32 vCPUs (AMD EPYC).", "run in our DFT code that needed a larger machine (348 atoms): 793 s on 32 vCPUs (AMD EPYC).", "r²SCAN single point in our DFT code (348 atoms): 796 s on 60 vCPUs (Intel Xeon).", "r²SCAN band edges of a bulk crystal in our DFT code, 2 runs (2 atoms): 4 to 5 s each on 16 vCPUs (AMD EPYC).", "HSE06 band edges of a bulk crystal in our DFT code (2 atoms): 6 s on 16 vCPUs (AMD EPYC)."]}